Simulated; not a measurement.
{"formula": "CaMg2CrN4", "space_group": "Pmn2_1", "property": "phonon spectrum", "method": {"name": "harmonic phonons by finite displacements in r²SCAN", "program": "The DFT code for the forces and phonopy 4.13 for the interpolation, with our own scripts for the force constants and sums", "known_error": "In our tests of r²SCAN on insulators without moments, the highest optical frequency at Γ, without any longitudinal shift, was typically 1.3% from the measured one (91 crystals) and the entropy at 298 K 1.2% (62), with nine in ten within about 6 and 4%, but one soft polar mode was 30% too low."}, "notes": ["The force constants are from frozen waves at 12 distinct wavevectors, on a superlattice that is at least 11 Å across.", "The LO–TO splitting is from Born charges and ε∞ found by perturbation theory with r²SCAN.", "The optical frequencies at Γ are without the shift of the longitudinal modes.", "The sums over the modes are given whether or not the crystal survives to each temperature, and leave out anharmonicity and thermal expansion.", "An instability between the calculated wavevectors could be missed, as could a weak one to a uniform strain.", "The Debye temperature is that of a Debye spectrum with the same mean frequency, and can lie far from the usual one, which rests on the sound waves.", "The dispersion's lines are in the reciprocal axes of the conventional cell, and run from Γ up to the wave that doubles the primitive cell. A point with * is interpolated, which is least sure for the lowest branches, and can make a real mode imaginary. At ζ = 0 the longitudinal modes have their shift for that direction.", "Wavevectors q are in the reciprocal axes of the conventional cell.", "The remaining notes are on the crystal's structure and ground state.", "The gap in r²SCAN is typically 20 to 30% too narrow, by our tests."], "structure": {"cell": {"a": 7.018, "b": 5.681, "c": 5.235}, "sites": [["Ca", "2a", 0, 0.1529, 0], ["Mg", "4b", 0.2442, 0.3312, 0.4818], ["Cr", "2a", 0, 0.8096, 0.4691], ["N", "2a", 0, 0.1183, 0.5249], ["N", "2a", 0, 0.7686, 0.1426], ["N", "4b", 0.202, 0.6775, 0.5906]], "relaxed_in": "r²SCAN", "starting_structure": "a calculated one from the Alexandria database"}, "values": {"has_imaginary_modes": false, "highest_frequency_cm-1": 907, "optical_frequencies_at_gamma_cm-1": [129, 154, 161, 171, 204, 209, 209, 226, 246, 247, 267, 285, 286, 305, 317, 317, 324, 339, 355, 365, 384, 385, 390, 396, 419, 454, 459, 465, 475, 492, 515, 527, 541, 546, 546, 580, 587, 693, 740, 742, 754, 793, 827, 884, 891], "highest_longitudinal_frequency_at_gamma_cm-1": 907, "frequencies_at_zone_boundary_cm-1": {"q = (0, 1/2, 0)": [49, 102, 102, 103, 122, 167, 182, 184, 185, 211, 230, 239, 242, 254, 269, 301, 308, 308, 316, 326, 340, 361, 369, 382, 388, 391, 398, 414, 458, 469, 471, 479, 496, 506, 533, 538, 547, 576, 582, 585, 724, 747, 768, 783, 821, 832, 889, 900], "q = (0, 0, 1/2)": [82, 82, 112, 112, 132, 132, 173, 173, 195, 195, 217, 217, 241, 241, 272, 272, 294, 294, 321, 321, 366, 366, 377, 377, 402, 402, 415, 415, 465, 465, 481, 481, 510, 510, 535, 535, 547, 547, 592, 592, 714, 714, 794, 794, 842, 842, 890, 890], "q = (1/2, 1/2, 0)": [85, 85, 132, 132, 147, 147, 179, 179, 219, 219, 237, 237, 275, 275, 282, 282, 310, 310, 323, 323, 332, 332, 347, 347, 382, 382, 417, 417, 464, 464, 476, 476, 491, 491, 538, 538, 567, 567, 585, 585, 728, 728, 764, 764, 849, 849, 893, 893], "q = (0, 1/2, 1/2)": [92, 92, 124, 124, 156, 156, 170, 170, 187, 187, 198, 198, 252, 252, 254, 254, 280, 280, 343, 343, 346, 346, 366, 366, 386, 386, 425, 425, 466, 466, 471, 471, 530, 530, 537, 537, 547, 547, 594, 594, 744, 744, 796, 796, 834, 834, 893, 893], "q = (1/2, 1/2, 1/2)": [103, 103, 140, 140, 154, 154, 181, 181, 195, 195, 222, 222, 240, 240, 254, 254, 294, 294, 327, 327, 330, 330, 374, 374, 381, 381, 434, 434, 467, 467, 489, 489, 499, 499, 530, 530, 542, 542, 589, 589, 751, 751, 814, 814, 828, 828, 892, 892], "q = (1/2, 0, 0)": [105, 105, 110, 110, 165, 165, 193, 193, 210, 210, 237, 237, 256, 256, 287, 287, 311, 311, 326, 326, 344, 344, 355, 355, 389, 389, 421, 421, 457, 457, 472, 472, 502, 502, 531, 531, 551, 551, 586, 586, 714, 714, 759, 759, 869, 869, 894, 894], "q = (1/2, 0, 1/2)": [118, 118, 121, 121, 151, 151, 156, 156, 193, 193, 212, 212, 266, 266, 283, 283, 311, 311, 317, 317, 337, 337, 365, 365, 390, 390, 427, 427, 465, 465, 485, 485, 492, 492, 536, 536, 544, 544, 606, 606, 712, 712, 788, 788, 851, 851, 891, 891]}, "dispersion_cm-1": {"(ζ, 0, 0)": {"ζ = 0": [0, 0, 0, 129, 154, 161, 171, 204, 209, 210, 226, 246, 247, 267, 285, 286, 305, 317, 318, 339, 355, 365, 377, 384, 385, 390, 396, 423, 456, 459, 465, 475, 492, 515, 528, 541, 546, 546, 580, 590, 693, 740, 742, 793, 827, 884, 891, 898], "ζ = 1/4*": [54, 57, 90, 144, 152, 172, 180, 180, 207, 211, 231, 243, 251, 273, 278, 296, 300, 315, 319, 336, 346, 361, 362, 365, 389, 394, 406, 424, 456, 458, 468, 474, 496, 510, 528, 536, 548, 550, 583, 589, 699, 733, 745, 778, 846, 881, 892, 896], "ζ = 1/2": [105, 105, 110, 110, 165, 165, 193, 193, 210, 210, 237, 237, 256, 256, 287, 287, 311, 311, 326, 326, 344, 344, 355, 355, 389, 389, 421, 421, 457, 457, 472, 472, 502, 502, 531, 531, 551, 551, 586, 586, 714, 714, 759, 759, 869, 869, 894, 894]}, "(0, ζ, 0)": {"ζ = 0": [0, 0, 0, 129, 154, 161, 171, 204, 209, 210, 226, 246, 247, 267, 286, 299, 305, 317, 317, 324, 339, 355, 374, 385, 387, 396, 416, 419, 454, 459, 465, 475, 492, 520, 527, 541, 546, 574, 580, 587, 693, 740, 754, 789, 827, 832, 884, 907], "ζ = 1/4*": [56, 62, 97, 108, 142, 166, 169, 192, 195, 205, 226, 236, 239, 251, 289, 298, 310, 319, 326, 334, 336, 357, 369, 380, 391, 393, 400, 417, 455, 465, 469, 477, 493, 513, 529, 540, 547, 574, 581, 586, 710, 743, 761, 786, 824, 832, 887, 903], "ζ = 1/2": [49, 102, 102, 103, 122, 167, 182, 184, 185, 211, 230, 239, 242, 254, 269, 301, 308, 308, 316, 326, 340, 361, 369, 382, 388, 391, 398, 414, 458, 469, 471, 479, 496, 506, 533, 538, 547, 576, 582, 585, 724, 747, 768, 783, 821, 832, 889, 900]}, "(0, 0, ζ)": {"ζ = 0": [0, 0, 0, 129, 154, 161, 171, 209, 209, 210, 237, 246, 247, 267, 285, 286, 310, 317, 317, 324, 353, 365, 384, 385, 390, 396, 399, 419, 454, 459, 466, 475, 496, 515, 527, 541, 546, 550, 580, 587, 693, 742, 754, 793, 827, 869, 884, 891], "ζ = 1/4": [59, 72, 99, 116, 141, 148, 173, 184, 191, 197, 217, 230, 242, 257, 284, 298, 301, 307, 311, 324, 354, 366, 381, 384, 396, 400, 407, 422, 461, 461, 473, 479, 504, 509, 529, 539, 543, 550, 585, 590, 699, 733, 766, 813, 818, 861, 888, 891], "ζ = 1/2": [82, 82, 112, 112, 132, 132, 173, 173, 195, 195, 217, 217, 241, 241, 272, 272, 294, 294, 321, 321, 366, 366, 377, 377, 402, 402, 415, 415, 465, 465, 481, 481, 510, 510, 535, 535, 547, 547, 592, 592, 714, 714, 794, 794, 842, 842, 890, 890]}}, "density_of_states": {"bin_width_cm-1": 50, "percent_of_modes": [0, 4, 6, 9, 8, 8, 9, 10, 4, 10, 10, 5, 0, 0, 4, 3, 4, 5, 0]}, "mean_frequency_cm-1": 417, "mean_frequency_by_element_cm-1": {"Ca": 216, "Mg": 317, "Cr": 410, "N": 519}, "debye_temperature_of_the_mean_frequency_K": 800, "widest_gap_cm-1": 87, "branch_groups": [{"branches": 28, "range_cm-1": [0, 434], "kinetic_energy_percent": {"Mg": 37, "N": 28, "Ca": 21, "Cr": 14}}, {"branches": 12, "range_cm-1": [454, 606], "kinetic_energy_percent": {"N": 82, "Mg": 13}}, {"branches": 8, "range_cm-1": [693, 907], "kinetic_energy_percent": {"N": 79, "Cr": 20}}], "zero_point_energy_meV_per_atom": 77.5, "vibrational_free_energy_meV_per_atom": {"50 K": 77, "100 K": 76, "200 K": 70, "298 K": 57, "600 K": -18, "1000 K": -171}, "vibrational_entropy_J_per_K_mol_atoms": {"50 K": 0.7, "100 K": 3.2, "200 K": 9.8, "298 K": 16.1, "600 K": 30.4, "1000 K": 42.3}, "isochoric_heat_capacity_J_per_K_mol_atoms": {"50 K": 1.8, "100 K": 6.0, "200 K": 13.4, "298 K": 17.7, "600 K": 22.6, "1000 K": 24.0}, "isochoric_specific_heat_at_298_K_J_per_g_K": 0.721, "mean_on_site_force_constant_N_per_m": {"Ca": 135, "Mg": 165, "Cr": 706, "N": 263}, "rms_displacement_along_one_axis_at_298_K_Å": {"Ca": 0.092, "Mg": 0.084, "Cr": 0.063, "N": 0.086}, "rms_displacement_along_one_axis_at_0_K_Å": {"Ca": 0.05, "Mg": 0.052, "Cr": 0.035, "N": 0.056}, "rms_displacement_by_axis_at_298_K_Å": {"Ca": {"a": 0.086, "b": 0.096, "c": 0.094}, "Mg": {"a": 0.079, "b": 0.081, "c": 0.09}, "Cr": {"a": 0.06, "b": 0.064, "c": 0.065}, "N": {"a": 0.082, "b": 0.086, "c": 0.09}}}, "ground_state": {"method": "r²SCAN", "program": "dft", "energy_above_hull_meV_per_atom": 24, "magnetic_order": "none"}, "notes_on_the_results": {"notes": ["The zone's boundary is listed only where a wave doubles the cell. The softest mode there has 37% of its kinetic energy on Ca, 33% on N and 28% on Mg."]}, "run_times": {"this_property": ["r²SCAN single point (16 atoms, 128 k-points): 20 s on 4 vCPUs (AMD EPYC).", "r²SCAN single point, 170 runs: from 9 s (16 atoms, 128 k-points) to 91 s (64 atoms, 32 k-points) on 16 vCPUs, summing to 88 min.", "r²SCAN DFPT permittivity and Born charges with their ground state (16 atoms, 72 k-points, further k-points of its own for the field's response): 12 s on 16 vCPUs (AMD EPYC).", "phonopy, phonon spectrum and thermal properties from given force constants (16 atoms): 4 s on 4 vCPUs (AMD EPYC).", "phonopy, phonon density of states from given force constants (16 atoms): 3 s on 4 vCPUs (AMD EPYC).", "phonopy, phonon dispersion from given force constants (16 atoms): 2 s on 4 vCPUs (AMD EPYC).", "Together these used 24 vCPU-hours."]}}